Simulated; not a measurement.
{"reaction": "SiH3Cl + NH3 → SiH3(NH2) + HCl", "what": "Exchange of Cl in chlorosilane with NH3, in the gas", "ligands": {"NH2": "amido"}, "about": "Each species is calculated as one uncharged molecule in vacuum, in its lowest form found, whatever its form in a real solid, liquid or vapour. Molecules are chosen to fill series, and some have never been made.", "series": ["Exchange of X in SiH3X with NH3, in the gas", "Exchange of Cl in SiClZ3 with NH3, in the gas", "Exchange of Cl in SiH3Cl with a co-reactant, in the gas"], "method": {"program": "The DFT code, in Gaussian basis sets, with all electrons and scalar relativity (X2C).", "structures": "Shapes, conformers and spins were searched with the learned potential OrbMol-v2. The lowest few of each spin were then relaxed in PBE0-D3(BJ), which also gave the harmonic vibrations. That used x2c-TZVPPall on C and H, and the energies' basis on other atoms.", "energies": "Single points on those structures, each with a search for lower electronic states, in x2c-TZVPPall (quadruple zeta from K on) with added diffuse functions, and with no counterpoise correction. Open shells are unrestricted, and so is a singlet where that lowers it. Each species has the spin that is lowest in ωB97M-V, which is the main method. ωB97M(2) is a double hybrid.", "CCSD(T)": "On restricted Hartree–Fock orbitals, in x2c-TZVPPall, plus MP2's change on going to x2c-QZVPPall with added diffuse functions. Hf to Hg instead have cc-pwCVTZ-PP and cc-pwCVQZ-PP, with core potentials. The valence is correlated, with any shells just under it, and the rest is frozen. It isn't extrapolated to a complete basis.", "thermal_terms": "An ideal gas at 1 bar, of rigid rotors with PBE0-D3(BJ)'s unscaled harmonic vibrations. The entropy of modes under about 100 cm⁻¹ is damped by Grimme's formula. Only one conformer counts, so entropies and free energies of floppy molecules are rough. All the methods share these terms, and the spin–orbit shift.", "charges_and_bond_orders": "Intrinsic charges and spin populations come from the DFT code's own form of intrinsic atomic orbitals, and bond orders are Wiberg–Mayer indices in similar orbitals.", "spin_orbit_coupling": "Only degenerate radicals' first-order lowering is counted, from their PBE0 orbitals, or for a free atom from the DFT code's built-in PBE atom."}, "check_against_measurements": "On 30 measured exchange enthalpies (nearly all the mean, per ligand, of replacing all of a centre's halides, methyls or hydrides with HF or water), ωB97M-V is off by a mean of 5 kJ/mol (11%), and passes the marks that were set beforehand. Its changes between like molecules are 19% off, and 58 of the 58 clear ones have the right sign. The other methods' mean errors are PBE0-D3(BJ) 15% on 32, r²SCAN-D4 10% on 32, ωB97M(2) 9.7%, CCSD(T) 7.6%. Cases that the two ωB97M functionals were probably fitted to don't count for those.", "check_of_the_search": "Of 139 random reactions that were searched again, with 2.5 times the effort and other random starts, 0 of 263 species and 2 of 32 saddles came out over 4 kJ/mol lower. The largest fall in a barrier was 41 kJ/mol (13%). The reaction enthalpies moved by a mean of 0.1 kJ/mol (0.04%). That leaves out 1 whose repeat hadn't ended.", "products_less_reactants": {"enthalpy_at_298_K_kJ_per_mol": {"ωB97M-V": 43.7, "PBE0-D3(BJ)": 46.3, "r²SCAN-D4": 45.9, "ωB97M(2)": 42.9, "CCSD(T)": 42.3}, "agreement": "The 5 values agree on its sign. They span 4 kJ/mol, or 9% of ωB97M-V's.", "its_parts_kJ_per_mol": {"ωB97M-V electronic energy": 52.0, "spin–orbit shift": 0.0, "PBE0-D3(BJ) zero-point energy": -9.2, "heating to 298 K": 0.9}, "PBE0-D3(BJ)_entropy_at_298_K_J_per_mol_K": 8, "ωB97M-V_Gibbs_energy_at_1_bar_kJ_per_mol": {"298 K": 41, "500 K": 39, "700 K": 37}, "D3(BJ)_dispersion's_part_of_PBE0's_value_kJ_per_mol": 0.0}, "barrier": {"path": "One step, in the reactant's spin, in which one molecule of the co-reactant binds to the centre, and passes a hydrogen to the leaving ligand's donor atom. No other mechanism was searched, and one may be faster. Any complex of the two reactants isn't calculated here. Where a Lewis acid meets a base such as NH3 or H2O, the barrier from their complex can be higher by 100 kJ/mol or more.", "search": "It's the lowest found in 16 tries with the learned potential OrbMol-v2, refined in PBE0-D3(BJ). It was followed downhill to both sides in PBE0-D3(BJ) too.", "check_against_measurements": "This kind of step is unchecked, as the check had no such case. A check on 9 measured activation energies (of β-hydride elimination from alkyls of B, Al and Ga, and of the decay of SiH4, Si2H6 and GeH4) missed its marks, as only 5 gave a saddle in PBE0. With ωB97M-V added for such saddles, 9 of the same cases give one, and ωB97M-V is off by a mean of 10 kJ/mol (6.3%), and most on Si2H6, whose saddle lies under its products. Its changes between like molecules are 83% off, and too few are clear for a verdict.", "from_the_separate_reactants_to_the_saddle_without_tunnelling": {"enthalpy_at_298_K_kJ_per_mol": {"ωB97M-V": 55.1, "PBE0-D3(BJ)": 47.3, "r²SCAN-D4": 49.2, "ωB97M(2)": 58.4, "CCSD(T)": 61.3}, "agreement": "The 5 values agree on its sign. They span 14 kJ/mol, or 25% of ωB97M-V's.", "its_parts_kJ_per_mol": {"ωB97M-V electronic energy": 51.9, "spin–orbit shift": 0.0, "PBE0-D3(BJ) zero-point energy": 9.3, "heating to 298 K": -6.0}, "PBE0-D3(BJ)_entropy_at_298_K_J_per_mol_K": -144, "ωB97M-V_Gibbs_energy_at_1_bar_kJ_per_mol": {"298 K": 98, "500 K": 127, "700 K": 156}, "D3(BJ)_dispersion's_part_of_PBE0's_value_kJ_per_mol": -7.3}, "saddle_in_PBE0-D3(BJ)": {"imaginary_wavenumber_cm⁻¹": 120, "breaking": [{"bond": "N–H", "length_Å": 1.075, "order": 0.67}, {"bond": "Si–Cl", "length_Å": 2.786, "order": 0.19}], "forming": [{"bond": "Cl–H", "length_Å": 1.886, "order": 0.2}, {"bond": "Si–N", "length_Å": 1.865, "order": 0.65}], "moving_hydrogen's_intrinsic_charge_e": 0.33, "centre's_intrinsic_charge_e": 0.76, "atoms_Å": "Si 0.000 0.000 0.000; H 1.434 -0.407 0.163; H -0.030 0.963 -1.108; H -0.486 0.336 1.344; Cl -2.742 0.170 -0.467; N -0.652 -1.660 -0.546; H -1.681 -1.376 -0.665; H -0.542 -2.388 0.153; H -0.250 -1.985 -1.419"}}, "rates": {"method": "Transition-state theory for this one path, with no tunnelling or recrossing, for a free precursor molecule in 100 Pa of the co-reactant. It's capped where the step or its reverse would outrun the collisions of hard spheres 5 Å across. Where the two bind by over about 90 kJ/mol, most of the precursor can be held as their complex, and reacts more slowly than this. It's the forward rate alone, in the high-pressure limit, so a small molecule at a reactor's pressure can be far slower, and a surface far faster. The rates aren't checked against measurements, and an error of 10 kJ/mol changes one 8-fold at 300 °C. The methods share their entropies, whose error can be tenfold too, and isn't in the spread.", "200 °C": {"log10_of_the_rate_per_s": {"ωB97M-V": -3.6, "PBE0-D3(BJ)": -2.8, "r²SCAN-D4": -3.0, "ωB97M(2)": -4.0, "CCSD(T)": -4.3}, "spread_across_methods_in_powers_of_ten": 1.5, "in_ωB97M-V": {"set_by": "the saddle", "ΔH_kJ_per_mol": 54, "log10_of_the_prefactor_of_exp(−ΔH/RT)_per_s": 2.4}}, "300 °C": {"log10_of_the_rate_per_s": {"ωB97M-V": -2.5, "PBE0-D3(BJ)": -1.8, "r²SCAN-D4": -2.0, "ωB97M(2)": -2.8, "CCSD(T)": -3.1}, "spread_across_methods_in_powers_of_ten": 1.3, "in_ωB97M-V": {"set_by": "the saddle", "ΔH_kJ_per_mol": 55, "log10_of_the_prefactor_of_exp(−ΔH/RT)_per_s": 2.5}}, "400 °C": {"log10_of_the_rate_per_s": {"ωB97M-V": -1.7, "PBE0-D3(BJ)": -1.1, "r²SCAN-D4": -1.2, "ωB97M(2)": -1.9, "CCSD(T)": -2.2}, "spread_across_methods_in_powers_of_ten": 1.1, "in_ωB97M-V": {"set_by": "the saddle", "ΔH_kJ_per_mol": 55, "log10_of_the_prefactor_of_exp(−ΔH/RT)_per_s": 2.6}}}, "species": [{"species": "SiH3Cl", "name": "chlorosilane", "formula": "H3ClSi", "spin": "singlet", "starts_relaxed": {"by the learned potential": 16, "by DFT, until clearly higher": 3}, "in_PBE0-D3(BJ)": {"bonds_to_the_centre": [{"ligand": "H", "count": 3, "distances_Å": {"Si–H": 1.48}, "bond_order": 0.94, "relaxed_force_constant_N_per_m": 290, "ligand's_intrinsic_charge_e": -0.12}, {"ligand": "Cl", "count": 1, "distances_Å": {"Si–Cl": 2.055}, "bond_order": 0.91, "relaxed_force_constant_N_per_m": 284, "ligand's_intrinsic_charge_e": -0.34}], "angles_degrees": {"Cl–Si–H": [108], "H–Si–H": [110]}, "centre's_charge_e": {"intrinsic": 0.7, "Bader": 2.76}, "dipole_moment_D": 1.29, "highest_filled_level_eV": -9.04, "orbital_gap_eV": 8.58, "zero_point_energy_kJ_per_mol": 68.4, "entropy_at_298_K_J_per_mol_K": 251, "strongest_harmonic_infrared_bands_[cm⁻¹,km/mol]": [[548, 68], [654, 44], [940, 341], [2242, 52], [2255, 182]], "atoms_Å": "Si 0.000 0.000 0.000; H 1.077 -0.801 -0.624; H 0.398 1.422 0.091; H -0.330 -0.532 1.341; Cl -1.676 -0.131 -1.182"}}, {"species": "NH3", "name": "ammonia", "formula": "H3N", "smiles": "N", "spin": "singlet"}, {"species": "SiH3(NH2)", "name": "aminosilane", "formula": "H5NSi", "spin": "singlet", "starts_relaxed": {"by the learned potential": 24, "by DFT, until clearly higher": 3}, "in_PBE0-D3(BJ)": {"bonds_to_the_centre": [{"ligand": "H", "count": 3, "distances_Å": {"Si–H": 1.485}, "bond_order": 0.94, "relaxed_force_constant_N_per_m": 283, "ligand's_intrinsic_charge_e": -0.14}, {"ligand": "NH2", "count": 1, "distances_Å": {"Si–N": 1.721}, "bond_order": 0.92, "relaxed_force_constant_N_per_m": 386, "ligand's_intrinsic_charge_e": -0.36}], "angles_degrees": {"H–Si–H": [107, 111], "H–Si–N": [108, 116]}, "centre's_charge_e": {"intrinsic": 0.81, "Bader": 2.83}, "dipole_moment_D": 1.26, "highest_filled_level_eV": -7.46, "orbital_gap_eV": 7.09, "zero_point_energy_kJ_per_mol": 131.9, "entropy_at_298_K_J_per_mol_K": 264, "strongest_harmonic_infrared_bands_[cm⁻¹,km/mol]": [[393, 173], [920, 143], [978, 249], [2172, 169], [2226, 208]], "atoms_Å": "Si 0.000 0.000 0.000; H -0.467 -1.001 -0.991; H 0.239 1.310 -0.655; H -1.098 0.192 0.994; N 1.500 -0.551 0.638; H 2.062 0.069 1.198; H 1.583 -1.497 0.972"}}, {"species": "HCl", "name": "hydrogen chloride", "formula": "HCl", "smiles": "Cl", "spin": "singlet"}], "run_times": ["search over shapes, conformers and spins, with the learned potential OrbMol-v2, 4 runs (2 to 7 atoms): 9 to 56 s each on 4 vCPUs (AMD EPYC).", "PBE0-D3(BJ) relaxations and vibrations, in the DFT code, 4 runs (2 to 7 atoms): 4 to 23 s each on 4 vCPUs (AMD EPYC).", "single points in four functionals, with PBE0's charges and bond orders, in the DFT code, 5 runs (2 to 9 atoms): 8 to 37 s each on 4 vCPUs (AMD EPYC).", "CCSD(T) in a triple-zeta basis, and MP2 in a quadruple-zeta one, in the DFT code, 4 runs (2 to 7 atoms): 3 to 10 s each on 4 vCPUs (AMD EPYC).", "search for the saddle point, with the learned potential OrbMol-v2 (9 atoms): 87 s on 4 vCPUs (AMD EPYC).", "PBE0-D3(BJ) saddle search and vibrations, in the DFT code (9 atoms): 95 s on 4 vCPUs (AMD EPYC).", "CCSD(T) in a triple-zeta basis, and MP2 in a quadruple-zeta one, in the DFT code (9 atoms): 19 s on 8 vCPUs (AMD EPYC)."]}